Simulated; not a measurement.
{"material": "amorphous SiO₂/largely crystalline HfO₂ with an oxide layer of 75% Ta and 25% V", "family": "dipole layers between amorphous silica and largely crystalline hafnia", "design": {"dopant": "Ta", "codopant": "V", "share": 25}, "added_cations_1e14_per_cm2": {"Ta": 5.44, "V": 1.81}, "method": "Learned potentials made this structure. NEP89 quenched the two films, and PET-MAD relaxed them, and then, with every mass set to 25 u, melted the middle of the stack at 5000 K, held it at 3200 K for 4.5 ps, cooled it to 1400 K in 9 ps and then to 100 K, and relaxed it. r²SCAN at 500 eV (PAW, Γ point, dipole correction) then relaxed it for up to 12 steps, towards 0.12 eV/Å. Atoms tagged 0 stayed where the potentials put them, and those tagged 2 moved as one body. The undoped stacks' and crystalline oxides' values were calculated beforehand in the DFT code, with the same PAW files. A threshold shift is the vacuum step of a blank, which is the same stack with a layer of HfO₂, less this stack's.", "check_against_measurements": "This method missed its check: for six elements, differences between mean shifts were 0.32 V off, where 0.25 was allowed and predicting no change gives 0.44. That supports a large change's direction, and not its size. The other quantities are unchecked. No measured shift was compared for V.", "limits": "There is no silicon channel, gate metal or fixed charge, and the layer was put at the interface by hand. The potentials have no explicit long-range electrostatics. PET-MAD's energies favour large dipoles more than r²SCAN's do, so it probably exaggerates differences between layers. The slab's free faces can set its gap. The melt's height is fixed by an assumed volume for each oxide, which the added thickness mostly repeats.", "note": "This is one small glass. Its step scatters from glass to glass by 0.6 to 1.2 V, depending on the layer, so only the mean of many is a prediction. A state's shares are as the DFT code divides it among the atoms, and another division would give other shares.", "zero_of_the_shifts": "The blank only adds HfO₂ to HfO₂, which should shift nothing, yet its vacuum step lies 0.26 ± 0.05 V from that of the stack with no layer, for an unknown cause. So the zero of these shifts is unsure by about that much, and those from the blank were mostly more negative than the measured ones. This layer's mean shift is negative from the blank and positive from the stack with no layer, so the calculation doesn't show which way it moves a threshold.", "threshold_shift_of_all_cells_V": {"mean": -0.199, "standard_error": 0.051, "cells": 126, "mean_from_the_stack_with_no_layer": 0.058}, "r2SCAN": {"vacuum_step_hafnia_less_silica_eV": -0.879, "slab_gap_eV": 2.282, "highest_filled_state_shares": {"O": 0.95, "Si": 0.0, "Hf": 0.05, "Ta": 0.0, "V": 0.0}, "lowest_empty_state_shares": {"O": 0.28, "Si": 0.0, "Hf": 0.0, "Ta": 0.11, "V": 0.61}, "threshold_shift_V": -0.087, "largest_force_left_eV_per_angstrom": 0.07, "dopants": {"Ta": {"effective_coordination_number": 5.16, "oxygen_bond_angstrom": 1.936, "share_of_its_oxygens_on_Si": 0.37, "share_of_its_oxygens_on_Hf": 0.3}, "V": {"effective_coordination_number": 3.95, "oxygen_bond_angstrom": 1.738, "share_of_its_oxygens_on_Si": 0.11, "share_of_its_oxygens_on_Hf": 0.33}}, "Si_O_Si_bridges": 42, "oxygens_on_one_Si": 12, "O_O_bonds": 0}, "HSE06_on_that_structure": {"vacuum_step_hafnia_less_silica_eV": -0.949, "slab_gap_eV": 3.401}, "structure_from_the_learned_potentials": {"cell_angstrom": [10.5, 10.5, 30.0], "elements": "O Si Si Si O O O Si O O O O O O O Si O O Si Si O O Si O O Si O O Si O Si O Si O Si O O O Si O O O O O Si Si O O O Si O O O O Si O O Si O O O O O Si O Si O Si Si Si O O O O Hf O O O Hf Hf O Hf O Hf Hf O O Hf O O O O Hf O O O O Hf Hf O O O Hf O O Hf O O O O Hf O Hf Hf O O Hf Hf Hf O O O O O O O O O Hf O O Hf Hf Hf Hf O O O O Hf O O O O O O O O O O Ta O O O O Ta Ta O O O Ta O V O O V Ta O O O Ta O", "tags": "0001010110010101001110110111000101111000000100001001010101111010110001011212121111122222121211121222222211212221121212112122121111212212112221111111111111111111111111111111", "positions_angstrom": [[7.743, 0.365, 5.691], [9.655, 6.299, 8.31], [7.18, 1.645, 6.566], [8.448, 6.519, 11.212], [1.966, 5.513, 5.893], [2.535, 3.348, 9.779], [10.245, 7.582, 7.525], [2.298, 9.555, 10.46], [2.874, 0.636, 10.515], [6.762, 8.245, 5.496], [7.498, 1.3, 8.144], [1.281, 0.371, 14.257], [8.402, 5.485, 7.659], [5.705, 9.422, 12.054], [0.429, 5.288, 8.231], [0.6, 0.908, 15.66], [3.124, 0.401, 6.917], [3.268, 7.054, 7.655], [1.448, 9.625, 13.244], [1.991, 3.912, 12.11], [7.988, 4.99, 11.527], [9.973, 4.476, 5.94], [4.891, 6.298, 13.761], [2.451, 6.951, 17.145], [5.882, 6.712, 7.484], [9.242, 8.347, 13.426], [7.206, 7.55, 11.008], [7.347, 10.113, 10.207], [1.796, 0.036, 7.787], [5.55, 1.588, 6.367], [4.544, 6.226, 8.242], [1.159, 9.802, 11.63], [3.195, 3.532, 8.334], [9.339, 6.613, 9.866], [0.047, 3.758, 14.529], [0.537, 2.515, 15.411], [10.161, 4.899, 15.661], [1.057, 1.199, 8.682], [6.973, 10.341, 8.693], [4.412, 6.795, 5.357], [4.245, 4.676, 7.86], [9.366, 8.758, 5.505], [4.045, 2.17, 8.442], [1.156, 4.27, 13.462], [7.913, 9.271, 6.086], [8.308, 4.665, 6.262], [7.144, 5.593, 5.458], [2.264, 9.379, 8.833], [1.2, 2.565, 11.47], [2.872, 6.86, 6.078], [5.365, 10.351, 8.335], [4.4, 6.265, 9.873], [7.734, 9.245, 7.734], [2.795, 8.055, 10.816], [6.051, 6.814, 5.872], [9.051, 4.954, 18.519], [7.751, 3.126, 6.236], [7.175, 9.118, 11.458], [3.938, 6.627, 12.532], [2.187, 5.34, 11.278], [0.321, 8.553, 13.683], [1.903, 3.441, 7.322], [9.157, 6.917, 12.629], [0.908, 4.65, 6.799], [9.204, 3.41, 13.65], [3.301, 6.54, 11.075], [0.64, 10.018, 6.816], [0.274, 8.526, 6.325], [4.538, 0.976, 7.485], [1.854, 1.867, 10.095], [1.712, 7.989, 5.687], [8.461, 9.39, 12.413], [8.733, 7.352, 20.096], [2.154, 5.777, 22.822], [9.91, 2.238, 20.54], [10.128, 2.282, 22.615], [3.446, 0.454, 20.558], [2.155, 9.278, 22.824], [4.55, 2.243, 20.541], [4.855, 5.807, 20.529], [3.505, 3.437, 12.644], [9.935, 5.742, 20.43], [3.416, 9.294, 18.492], [3.621, 9.276, 24.222], [6.285, 0.533, 23.12], [7.4, 2.284, 22.823], [4.873, 5.782, 22.638], [6.285, 7.531, 23.12], [0.75, 2.403, 19.028], [4.916, 0.53, 24.595], [8.482, 2.215, 19.09], [7.731, 4.033, 24.639], [9.885, 9.199, 20.406], [6.009, 3.993, 20.978], [0.784, 3.998, 21.009], [7.398, 9.283, 22.825], [5.886, 9.472, 19.057], [3.621, 2.276, 24.222], [8.878, 2.281, 24.203], [10.17, 7.532, 24.57], [7.73, 0.534, 24.638], [10.126, 5.78, 22.615], [3.62, 5.776, 24.22], [4.872, 9.282, 22.639], [0.686, 7.505, 20.945], [1.902, 0.663, 18.974], [2.473, 7.526, 24.638], [6.439, 10.454, 14.464], [2.473, 4.026, 24.638], [4.916, 7.528, 24.595], [1.041, 0.526, 23.103], [4.547, 4.081, 17.142], [2.014, 7.507, 19.11], [1.041, 4.026, 23.1], [6.016, 0.613, 20.981], [2.472, 0.526, 24.643], [7.399, 3.964, 19.389], [8.878, 5.78, 24.202], [2.106, 3.991, 19.476], [3.508, 4.013, 20.904], [10.171, 4.028, 24.571], [6.472, 2.644, 12.75], [10.168, 0.531, 24.57], [4.916, 4.03, 24.596], [3.451, 7.56, 20.536], [4.874, 2.283, 22.639], [0.876, 9.199, 19.016], [8.471, 9.456, 18.832], [4.57, 9.268, 20.571], [5.972, 7.602, 20.944], [2.156, 2.275, 22.824], [7.152, 7.752, 18.694], [1.04, 7.527, 23.1], [8.877, 9.281, 24.203], [7.364, 0.567, 19.382], [7.4, 5.782, 22.823], [7.638, 5.036, 14.909], [8.093, 6.921, 17.083], [7.731, 7.531, 24.637], [6.285, 4.032, 23.121], [10.126, 9.281, 22.615], [3.213, 2.337, 18.958], [0.751, 0.536, 20.824], [8.762, 4.069, 20.876], [4.733, 0.776, 17.232], [8.476, 8.546, 14.825], [6.434, 5.784, 19.198], [5.157, 2.653, 15.063], [5.935, 2.352, 18.968], [0.977, 5.738, 19.093], [5.696, 2.564, 16.943], [7.189, 1.244, 16.803], [4.337, 0.949, 13.239], [4.138, 5.876, 15.121], [3.525, 5.548, 18.942], [7.762, 10.139, 15.734], [7.516, 4.202, 13.192], [3.021, 9.171, 13.384], [6.674, 9.144, 16.885], [8.745, 0.447, 20.842], [4.046, 6.032, 17.026], [5.611, 7.724, 14.079], [4.811, 2.504, 13.378], [9.568, 0.338, 15.752], [7.182, 3.866, 17.184], [4.744, 9.572, 17.306], [8.538, 5.204, 16.631], [1.452, 0.604, 16.994], [4.238, 9.262, 15.744], [5.812, 5.111, 13.218], [4.874, 9.452, 13.773], [5.188, 7.359, 17.6]]}, "structure_after_r2SCAN": {"cell_angstrom": [10.5, 10.5, 30.0], "elements": "O Si Si Si O O O Si O O O O O O O Si O O Si Si O O Si O O Si O O Si O Si O Si O Si O O O Si O O O O O Si Si O O O Si O O O O Si O O Si O O O O O Si O Si O Si Si Si O O O O Hf O O O Hf Hf O Hf O Hf Hf O O Hf O O O O Hf O O O O Hf Hf O O O Hf O O Hf O O O O Hf O Hf Hf O O Hf Hf Hf O O O O O O O O O Hf O O Hf Hf Hf Hf O O O O Hf O O O O O O O O O O Ta O O O O Ta Ta O O O Ta O V O O V Ta O O O Ta O", "tags": "0001010110010101001110110111000101111000000100001001010101111010110001011212121111122222121211121222222211212221121212112122121111212212112221111111111111111111111111111111", "positions_angstrom": [[7.743, 0.365, 5.691], [9.655, 6.299, 8.31], [7.18, 1.645, 6.566], [8.383, 6.439, 11.136], [1.966, 5.513, 5.893], [2.541, 3.321, 9.78], [10.245, 7.582, 7.525], [2.232, 9.532, 10.45], [2.793, 0.616, 10.555], [6.762, 8.245, 5.496], [7.498, 1.3, 8.144], [1.096, 0.318, 14.1], [8.402, 5.485, 7.659], [5.581, 9.314, 11.902], [0.429, 5.288, 8.231], [0.42, 0.857, 15.498], [3.124, 0.401, 6.917], [3.268, 7.054, 7.655], [1.294, 9.547, 13.138], [1.898, 3.92, 12.042], [7.987, 4.878, 11.312], [9.973, 4.476, 5.94], [4.907, 6.261, 13.628], [2.257, 6.788, 16.912], [5.882, 6.712, 7.484], [9.116, 8.23, 13.393], [7.147, 7.472, 10.892], [7.335, 10.087, 10.201], [1.796, 0.036, 7.787], [5.55, 1.588, 6.367], [4.544, 6.226, 8.242], [1.005, 9.731, 11.525], [3.195, 3.532, 8.334], [9.36, 6.635, 9.858], [-0.067, 3.722, 14.406], [0.44, 2.473, 15.279], [9.972, 4.822, 15.547], [1.057, 1.199, 8.682], [6.973, 10.341, 8.693], [4.412, 6.795, 5.357], [4.245, 4.676, 7.86], [9.366, 8.758, 5.505], [4.045, 2.17, 8.442], [1.083, 4.284, 13.405], [7.913, 9.271, 6.086], [8.308, 4.665, 6.262], [7.144, 5.593, 5.458], [2.264, 9.379, 8.833], [1.096, 2.579, 11.406], [2.872, 6.86, 6.078], [5.365, 10.351, 8.335], [4.37, 6.261, 9.868], [7.734, 9.245, 7.734], [2.732, 8.032, 10.782], [6.051, 6.814, 5.872], [8.818, 4.803, 18.377], [7.751, 3.126, 6.236], [7.086, 9.023, 11.384], [3.817, 6.585, 12.514], [2.092, 5.339, 11.202], [0.206, 8.442, 13.588], [1.903, 3.441, 7.322], [8.992, 6.785, 12.619], [0.908, 4.65, 6.799], [9.15, 3.347, 13.459], [3.23, 6.521, 11.037], [0.64, 10.018, 6.816], [0.274, 8.526, 6.325], [4.538, 0.976, 7.485], [1.814, 1.859, 10.089], [1.712, 7.989, 5.687], [8.338, 9.27, 12.384], [8.473, 7.204, 19.917], [1.858, 5.623, 22.64], [9.65, 2.098, 20.363], [9.831, 2.128, 22.434], [3.167, 0.293, 20.381], [1.859, 9.123, 22.643], [4.269, 2.089, 20.369], [4.582, 5.659, 20.349], [3.416, 3.425, 12.552], [9.686, 5.595, 20.248], [3.179, 9.159, 18.299], [3.325, 9.122, 24.041], [5.989, 0.379, 22.939], [7.104, 2.13, 22.641], [4.576, 5.628, 22.456], [5.989, 7.377, 22.939], [0.495, 2.239, 18.85], [4.62, 0.376, 24.413], [8.216, 2.071, 18.946], [7.435, 3.879, 24.457], [9.636, 9.051, 20.228], [5.72, 3.836, 20.801], [0.514, 3.852, 20.805], [7.102, 9.129, 22.644], [5.64, 9.329, 18.897], [3.324, 2.122, 24.041], [8.581, 2.127, 24.021], [9.874, 7.378, 24.388], [7.433, 0.38, 24.456], [9.83, 5.626, 22.434], [3.324, 5.622, 24.038], [4.576, 9.128, 22.458], [0.42, 7.359, 20.752], [1.653, 0.51, 18.803], [2.176, 7.372, 24.457], [6.304, 10.378, 14.298], [2.177, 3.872, 24.456], [4.62, 7.374, 24.414], [0.745, 0.372, 22.922], [4.284, 3.918, 16.97], [1.762, 7.364, 18.88], [0.745, 3.872, 22.919], [5.73, 0.462, 20.809], [2.176, 0.372, 24.462], [7.138, 3.825, 19.251], [8.581, 5.626, 24.021], [1.85, 3.84, 19.267], [3.219, 3.86, 20.712], [9.875, 3.874, 24.39], [6.325, 2.59, 12.6], [9.872, 0.377, 24.389], [4.62, 3.876, 24.415], [3.173, 7.407, 20.324], [4.577, 2.129, 22.458], [0.622, 9.049, 18.821], [8.23, 9.317, 18.655], [4.296, 9.111, 20.391], [5.688, 7.454, 20.762], [1.859, 2.121, 22.643], [6.902, 7.609, 18.523], [0.744, 7.373, 22.919], [8.58, 9.127, 24.021], [7.11, 0.416, 19.242], [7.104, 5.628, 22.642], [7.445, 4.743, 14.781], [7.818, 6.754, 16.911], [7.435, 7.377, 24.456], [5.989, 3.878, 22.94], [9.83, 9.127, 22.434], [2.967, 2.177, 18.767], [0.473, 0.374, 20.64], [8.491, 3.933, 20.724], [4.539, 0.628, 17.081], [8.367, 8.446, 14.794], [6.171, 5.636, 19.037], [4.955, 2.53, 14.904], [5.683, 2.206, 18.819], [0.737, 5.601, 18.895], [5.458, 2.431, 16.818], [6.977, 1.15, 16.637], [4.198, 0.85, 13.037], [4.223, 5.729, 14.982], [3.292, 5.395, 18.748], [7.587, 10.066, 15.608], [7.442, 4.098, 12.983], [2.875, 9.12, 13.254], [6.452, 9.051, 16.719], [8.474, 0.289, 20.686], [3.859, 5.89, 16.856], [5.58, 7.699, 13.966], [4.677, 2.398, 13.232], [9.366, 0.35, 15.551], [6.922, 3.743, 17.059], [4.546, 9.422, 17.145], [8.313, 5.048, 16.494], [1.254, 0.478, 16.816], [4.066, 9.144, 15.561], [5.892, 5.229, 12.909], [4.741, 9.372, 13.625], [4.952, 7.258, 17.464]]}, "run_times": ["melt and quench of 2 cells with the learned potential PET-MAD, 64 runs (172 atoms): 2,149 to 5,078 s each on 4 vCPUs (AMD EPYC, Intel Xeon).", "r²SCAN relaxation, 128 runs (172 atoms): 144 to 738 s each on 16 vCPUs (AMD EPYC, Intel Xeon).", "HSE06 single point, 4 runs (172 atoms): 580 to 1,245 s each on 16 vCPUs (AMD EPYC, Intel Xeon)."]}